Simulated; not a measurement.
{"step": "Si–H → H in one of that atom's back bonds, in a cell of charge −1", "site": "a dangling bond on Si, backed by two O and one Si", "place": "1.4 Å into the amorphous SiO₂ from interface 1, Si(110) under SiO₂", "stack": "SiO₂ on Si(110)", "series": ["H that leaves one passivated site, to end in a back bond (at H123, a dangling bond on Si, backed by two O and one Si) in a stack of SiO₂ on Si(110), by the charge", "X–H → H in one of that atom's back bonds, in a cell of charge −1 (X is the site's own atom), at the dangling bond that H123 leaves in a stack of SiO₂ on Si(110), and in stacks of the same bonding, by the channel's share of Ge"], "model": "The clean cell has 231 atoms and is 10.9 × 11.5 Å in the plane. It repeats 19 Å of Si and 12 Å of amorphous SiO₂, with no vacuum. In the plane the Si has r²SCAN's lattice constant (a = 5.444 Å). The film is one small, fully bonded network of about 2.3 g/cm³, which stands in for the glass. The channel's atoms with one, two and three bonds to O number 10, 1 and 0 at interface 1, and 10, 0 and 0 at interface 2. The cell is one of 48 networks that were annealed by switching bonds under a model of springs, with six H atoms on chosen sorts of site. The learned potential PET-MAD relaxed the lowest, and r²SCAN chose among eight for a low energy, a clean gap, a small field in the channel and a usual density. The cell was aged until 47 anneals and pushes with PET-MAD proposed nothing that r²SCAN put 0.01 eV lower. r²SCAN then relaxed its atoms and its period. A real interface has many local structures, and this is only one.", "method": "Plane-wave PAW DFT in our DFT code, with waves that fade out about a cutoff of 510 eV and end at 561, the one k-point (¼, ¼, ¼) and 0.01 eV of Gaussian smearing. A model of springs sketched routes for this step, with its possible partners and the sides from which they meet. PET-MAD and another learned potential followed those, and proposed 2 routes. The meta-GGA r²SCAN took a single point at each one's top, and relaxed the ends of each, with all atoms free in a fixed lattice. It ran a climbing-image nudged elastic band of five inner images on 1 of them. That path dipped under an end, so it was run again from the dip. The screened hybrid HSE06 then relaxed that route's ends and band again. The values in the double range-separated hybrid HISS are single points on HSE06's structures. A charge's periodic images are removed by this study's own solution of Komsa and Pasquarello's model for layered dielectrics. A band edge is the bulk's in the same functional, lined up by the potential in its layer. Every functional's start, top and end were solved with a search for lower electronic states. This is one step at one site of one model, and another mechanism can be lower. The energies have no vibrations, tunnelling or temperature.", "known_errors": "Against 10 measured activation energies of H₂'s reaction with dangling bonds and of the H's loss, with zero-point terms, HSE06 was 0.35 eV off on average (16% of their size). That missed our marks, but beat predicting no change between like cases. The others' mean misses were: HISS 0.36 eV (17%), r²SCAN 0.39 eV (18%). At the Si and Ge of a channel, its barriers counted from H₂ in the gas were on average 0.33 eV too low (21%), and its energies to free an H atom 0.48 eV too high (18%). Some of the measured barriers count from H₂ dissolved in the oxide, which could move that first error by 0.1 eV (6%) either way. Those are all in Si, SiGe, SiC or SiO₂, and no other material's, passivant's or step's energy was checked. This stack's HSE06 barrier for holes from Si into amorphous SiO₂, as a mean over its interfaces, is 0.91 eV (20%) under the median of 4 laboratories' measurements. This stack's HSE06 barrier for electrons from the valence edge of Si into amorphous SiO₂, as a mean over its interfaces, is 0.33 eV (8%) under the median of 2 laboratories' measurements. In 162 cases drawn at random, a wider search from another seed found a top over 0.1 eV lower in r²SCAN for 11, by up to 1.05 eV (65% of its barrier). In 124 cases, VASP's r²SCAN barrier on the same structures differed by 0.01 eV on average (0.9%).", "notes": ["In HSE06 and r²SCAN H232 ends on Si113 alone, and not midway in a bond.", "In HSE06, HISS and r²SCAN the start has an electron in the stack's own bands, or on atoms further from the site. Its energy then may depend on this thin cell, so no barrier or reaction energy uses it.", "In HSE06, HISS and r²SCAN the end has an electron in the stack's own bands, or on atoms further from the site. Its energy then may depend on this thin cell, so no barrier or reaction energy uses it."], "conventions": "The reaction energy is the end's less the start's. Each is this route's own local minimum, with the reactants or the products side by side, and their lowest form can lie well under it. Atoms keep their numbers in the clean stack, but for added ones and the site's own H, which follow those, and z runs across the layers. Each near atom is given in one periodic image, so a bond may cross the cell's edge. An IAO charge is an atom's charge in our DFT code's intrinsic atomic orbitals. This thin cell's gap is wider than the bulk's, so it can hold a carrier on atoms that it would leave in a thick layer.", "bonds_in_HSE06": {"broken": ["Si113–Si122", "Si122–H232"], "formed": ["Si113–H232"]}, "eV over the neutral passivated site alone and an electron at the conduction edge of Si": {"top": {"HSE06": 2.93, "HISS": 3.11, "r²SCAN": 2.86}}, "paths": {"HSE06": {"distance_along_it_angstrom": [0.0, 0.9, 1.86, 3.03, 4.48, 5.44, 6.6], "uncorrected_energy_eV": [0.0, 1.72, 2.42, 2.03, 1.77, 1.81, 1.73], "lengths_angstrom": {"Si113–Si122": [2.33, 2.58, 3.14, 3.44, 2.88, 3.28, 4.08], "Si113–H232": [3.05, 2.68, 2.05, 1.5, 1.5, 1.48, 1.47], "Si122–H232": [1.47, 1.47, 1.56, 1.95, 2.08, 2.27, 2.86]}}, "r²SCAN": {"distance_along_it_angstrom": [0.0, 1.06, 1.92, 2.9, 4.0, 4.37, 5.4], "uncorrected_energy_eV": [0.0, 2.12, 2.3, 2.08, 1.86, 1.86, 1.74], "lengths_angstrom": {"Si113–Si122": [2.33, 2.86, 3.16, 3.36, 3.18, 3.3, 4.09], "Si113–H232": [3.05, 2.72, 2.06, 1.54, 1.49, 1.48, 1.47], "Si122–H232": [1.48, 1.48, 1.55, 1.84, 2.05, 2.3, 2.88]}}}, "hydrogen's_vibrations_in_r²SCAN": {"moving_atoms_with_all_others_held": ["H232"], "harmonic_modes_per_cm": {"start": [763, 843, 2215], "top": ["501i", 828, 1717], "end": [596, 648, 2265]}, "zero_point_energy_to_add_eV": {"barrier": {"H": -0.079, "D": -0.056}, "reverse_barrier": {"H": -0.06, "D": -0.042}, "reaction_energy": {"H": -0.019, "D": -0.014}}}, "electrons_in_HSE06": {"gap of Si, eV": 1.13, "start": {"iao_charges": {"H232": -0.16, "Si122": 1.19, "Si113": -0.23}, "hirshfeld_spins": {"Si54": 0.01, "Si61": 0.01, "Si62": 0.01, "Si63": 0.01}}, "top": {"iao_charges": {"H232": -0.13, "Si122": 0.85, "Si113": -0.21}, "hirshfeld_spins": {"Si122": 0.35, "Si113": 0.18, "Si105": 0.07, "H232": 0.07}, "localised orbitals over the valence edge of Si": [{"eV": 0.85, "spin": "down", "filling": 1.0, "largest_shares": {"Si113": 0.23, "Si122": 0.22, "H232": 0.08, "O228": 0.05}}, {"eV": 1.08, "spin": "up", "filling": 1.0, "largest_shares": {"Si113": 0.3, "Si122": 0.1, "Si105": 0.08, "H232": 0.08}}]}, "end": {"iao_charges": {"H232": -0.07, "Si122": 0.95, "Si113": 0.0}, "hirshfeld_spins": {"Si66": 0.02, "Si55": 0.01, "Si65": 0.01, "Si67": 0.01}}}, "ends_in_HSE06": {"start": [{"atom": "H232", "bonds_angstrom": {"Si122": 1.475}}, {"atom": "Si122", "bonds_angstrom": {"H232": 1.475, "O228": 1.627, "O189": 1.629, "Si113": 2.332}, "bond_angles_degrees": [104.4, 106.0, 106.8, 112.1, 112.3, 114.4]}, {"atom": "Si113", "bonds_angstrom": {"Si122": 2.332, "Si117": 2.351, "Si118": 2.368, "Si105": 2.384}, "bond_angles_degrees": [98.4, 100.0, 104.5, 108.9, 117.6, 128.3]}], "end": [{"atom": "H232", "bonds_angstrom": {"Si113": 1.471}}, {"atom": "Si122", "bonds_angstrom": {"O189": 1.638, "O228": 1.642}, "bond_angles_degrees": [105.6]}, {"atom": "Si113", "bonds_angstrom": {"H232": 1.471, "Si117": 2.346, "Si105": 2.357, "Si118": 2.363}, "bond_angles_degrees": [100.0, 107.4, 108.5, 111.2, 111.6, 116.8]}]}, "near_atoms_in_HSE06_angstrom": {"start": {"H232": [-0.31, 0.0, 0.83], "Si122": [1.0, 0.0, 0.17], "Si113": [0.51, 0.04, -2.11], "O228": [1.75, 1.36, 0.66], "O189": [1.78, -1.34, 0.66], "O193": [-1.62, 2.19, -0.75], "O205": [-1.57, -2.41, -0.99], "Si118": [-0.75, 2.05, -2.16], "Si117": [-0.66, -1.99, -2.31], "O202": [-0.97, -1.76, 2.7], "Si157": [2.63, -2.6, 0.1], "O175": [-3.16, -0.7, 1.99], "Si154": [2.47, 2.74, 0.25], "Si130": [-2.05, -0.64, 3.18], "O163": [-1.72, 0.95, 3.34], "O186": [1.72, -3.58, -0.81], "O207": [-3.48, 1.78, 1.0], "O197": [1.57, 3.69, -0.71], "Si142": [-4.04, 0.27, 1.02], "H129": [1.16, 1.66, 3.87], "Si105": [2.03, 0.04, -3.95], "O226": [3.84, -2.02, -0.78], "O227": [3.83, 2.36, -0.55], "O222": [2.63, 3.54, 1.64], "O128": [1.58, 1.97, 4.67], "O160": [3.99, 1.41, 3.66]}, "top, those over 0.1 Å from the start": {"H232": [0.0, 0.0, 0.0], "Si122": [1.05, 0.06, 1.14], "Si113": [0.58, 0.06, -1.96], "O228": [1.98, 1.32, 0.61], "O189": [1.89, -1.34, 0.89], "O186": [1.7, -3.47, -0.78], "H129": [1.22, 1.4, 3.84], "O227": [3.94, 2.51, -0.56], "O128": [1.56, 1.91, 4.59]}, "end, those over 0.1 Å from the start": {"H232": [1.54, 0.02, -1.14], "Si122": [1.58, 0.09, 1.72], "Si113": [0.56, 0.1, -2.24], "O189": [1.88, -1.27, 0.86], "Si157": [2.65, -2.51, 0.15], "O186": [1.68, -3.43, -0.76], "H129": [1.3, 1.31, 4.01], "Si105": [2.03, 0.11, -4.08]}}, "run_times": ["r²SCAN relaxation in our DFT code (231 atoms): 48 s on 16 vCPUs (AMD EPYC).", "r²SCAN single point with a search for lower states in our DFT code, 4 runs (231 atoms): 91 to 595 s each on 16 vCPUs (AMD EPYC, Intel Xeon, Intel Xeon 6975P-C).", "sketches of the reaction's routes from a model of springs: 4 s on 2 vCPUs (Intel Xeon).", "searches for saddles and their ends with a learned potential, and not DFT (231 atoms): 17 s on one shared H100.", "r²SCAN single point in our DFT code, 2 runs (231 atoms): 187 to 283 s each on 16 vCPUs (Intel Xeon).", "r²SCAN relaxation of a reaction's end in our DFT code, 6 runs (231 atoms): 139 to 747 s each on 16 vCPUs (AMD EPYC, Intel Xeon, Intel Xeon 6975P-C).", "search of the reaction's routes with the learned potential PET-MAD (231 atoms): 715 s on 16 vCPUs (AMD EPYC).", "r²SCAN elastic band in our DFT code, 2 runs (231 atoms): 4,594 to 5,298 s each on 16 vCPUs (AMD EPYC 9755, Intel Xeon).", "HSE06 relaxation in our DFT code (231 atoms): 241 s on 16 vCPUs (AMD EPYC).", "HSE06 single point with a search for lower states in our DFT code, 4 runs (231 atoms): 33 to 50 s each on one H100.", "HSE06 relaxation of a reaction's end in our DFT code, 2 runs (231 atoms): 419 to 1,096 s each on 16 vCPUs (AMD EPYC, Intel Xeon).", "HSE06 elastic band in our DFT code (231 atoms): 8,859 s on 32 vCPUs (AMD EPYC).", "HISS single point with a search for lower states in our DFT code, 4 runs (231 atoms): 43 to 74 s each on one H100.", "r²SCAN displacements of hydrogen in our DFT code, 3 runs (231 atoms): 299 to 428 s each on 16 vCPUs (AMD EPYC, Intel Xeon 6975P-C)."]}